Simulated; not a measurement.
{"film": "amorphous In–Zn oxide (In:Zn = 1:1)", "defect": "one added H", "series": "Added H atoms in amorphous In–Zn oxide (In:Zn = 1:1), from site to site", "method": "Plane-wave PAW DFT in our DFT code, at the one k-point (¼, ¼, ¼) and at the film's own fixed lattice. r²SCAN found the structures, with the middle of a smooth cutoff at 330 eV in the searches and then at 540 eV. HSE06, DD-PBE0 and HISS are single points at those structures, at 510 eV. DD-PBE0 has 1/ε∞ = 0.248 of exact exchange, by the film's calculated ε∞, and HISS is a double range-separated hybrid. An even number of electrons was relaxed without spin, and then tested for a lower magnetic state in r²SCAN, but in the hybrids only at saddles with a narrow gap. \"HSE06, relaxed\" is no single point, but has each structure converged again in HSE06. At each charge DFT relaxed starting structures about the site, and for a full shell that stayed there a learned potential proposed more. The lowest form at the site was taken, which needn't be the lowest in the cell. Where hops were searched, it then settled, step by step, into any lower minimum that it reaches with its electrons kept, either over less than 0.2 eV or, if that minimum is no hop away, by a way no higher than its lowest hop. Values are for the settled form unless they say otherwise. H was searched throughout one sphere, of radius 3.5 Å about an O, so its forms lie at different places. At +1 it's a hydroxyl. At −1 it was searched as H⁻ on metal, and separately as a hydroxyl beside two electrons that metals trap within 4.2 Å of the H, and a level takes the lower of those in each method unless it says otherwise. That second search mostly began by drawing two metals together as the O between them made way. It had no learned potential, hops or settling, so how fast its form arises is unknown, and charge 0 wasn't started from it. A hop moves an O or H by over 1.5 Å to another site, or changes what an H is bonded to. It keeps any trapped electrons at every minimum and saddle on its way, and in r²SCAN has a barrier back of at least 0.15 eV. Its barrier is r²SCAN's highest saddle over the start, with no zero-point energy or correction for images. Where it has several, those within 0.1 eV of that one were tested too, and some lower ones, as where its prefactor is large. Its rate adds the waiting time over any of them that lengthens the wait by a quarter or more in some method. An untested one may still be the slowest. A rate is along that one way, and counts no time in any minimum but the start. A hop's end may fall further. A single hop may be undone, so these aren't the activation energies of diffusion. Climbing-image nudged elastic bands (NEBs) ran towards the likeliest neighbouring minima. A saddle was sought at each hump, and any that converged was relaxed down both sides, until saddles, or NEBs with no hump, joined the two ends, or a few rounds had run. The lowest hops found are given, with each sort of end in turn. Rates are from harmonic transition-state theory with quantum modes and no thermal expansion, times Skodje and Truhlar's tunnelling factor for a parabolic barrier. A prefactor is one saddle's rate divided by exp(−barrier/kT), so it includes the zero-point energy, which the barrier leaves out. Every method's rate has r²SCAN's prefactor, in which any other mode within 15 cm⁻¹ of zero counts as 15. The modes are the whole cell's, at the lower cutoff. Structures and charges are r²SCAN's. In, Ga and Zn count as bonded to O within 2.65, 2.35 and 2.5 Å, and to H within 2.45, 2.2 and 2.25. A bond to O is broken or made if it passes that by 0.15 Å on both sides. Coordinates are in Å from the O, the vacant site, the H or the middle of two H.", "film's_making": "The film is modelled by 7 cubic, periodic and stoichiometric cells of 162 atoms, with no surface and no hydrogen of their own. A learned potential cooled each from a melt, at 10 K/ps from 1,900 to 700 K, at no pressure. 5 more of this film's cells were dropped for beginning to crystallise. r²SCAN relaxed the cells to zero pressure, though a cube keeps a shear stress of about 1 GPa, and aged them: it put a vacancy (neutral, and +2) or a proton at each O, or a hydride beside each metal atom, relaxed, undid that and relaxed again, and kept any form that was over 0.04 eV lower with no O–O or metal–metal bond. A wider search can still find lower ones. A sputtered or ALD film isn't made so, and its structure may differ.", "known_errors": "At 34 sites r²SCAN's search was repeated with twice the effort and another seed. Of their 50 lowest barriers, 37 stayed within 0.05 eV. The rest moved by a median of 24%, and three several-fold, mostly as the defect began in another form. At the full cutoff and with opposite finite differences, 12 hops' r²SCAN prefactors moved by 0.08 of a decade (root mean square; 20%), but the harmonic approximation itself wasn't tested. Converged again in cells eight times as large, in r²SCAN at the lower cutoff, 61 barriers moved by 0.10 eV (root mean square; 12% of their mean), and most where the defect rearranges the film widely. Nine more had saddles whose filled level lay over r²SCAN's conduction edge or within 0.3 eV of it, and at least four of those ionised. Even with their electrons kept at the defect, the nine fell by 25% on average (17% in HSE06 at those structures), and two by over 75%. At the same structures, 31 r²SCAN barriers differed in VASP by 0.05 eV (root mean square; 6%). Against the RPA at the same structures, 36 barriers of defects with H were on average 12% lower in r²SCAN, and 7 to 8% in HSE06 and DD-PBE0, while HISS's scattered by 12%. For 24 of bare vacancies, the root mean square difference was 5% in HSE06 and DD-PBE0, 10% in r²SCAN and 14% in HISS. ", "lab_check": "We found no measurement of single hops in a film, or of H⁻'s, so only H⁺'s long-range diffusion was tested. For H⁺ in crystalline In₂O₃, HSE06's diffusivity at 450 °C was 6 times the measured one, within our bar of 30 times, but its activation energy was 44% (0.21 eV) too high, which misses our bar of 25%. In amorphous InGaZnO₄, HSE06's diffusivity (a geometric mean of eight cells) was off from four measured ones by a factor of 12 (from the logarithms' root mean square), within the bar of 30, being about 12 times too low at 100 °C and 19 times too high at 400. Its activation energy was 54% (0.44 eV) over the slope through those four, which misses the bar of 25%, and the other methods' were 46 to 68% over. The search was widened after the first comparison, in which HSE06 had a factor of 14 and 61%. The four are from one study, by way of a later paper's figure, of films rich in H whose ratio we took to be 1:1:1, and don't lie on one line: deuterium's slope up to 200 °C is 0.89 eV, and H's from 300 °C is 1.29. In crystalline ZnO, where we set no bar as measured slopes disagree, HSE06's diffusivity at 300 °C was about 85 times two measured ones, which traps may lower. Models of films' anneals and transistors' drift that were built on like calculations have missed their tests against measurements.", "cell": {"atoms": "In36 Zn36 O90", "side_Å": 12.77, "film's_density_g/cm³": 6.32}, "site": "cell 2, site 135, an O that was chosen at random, apart from its cell's others", "charges": [{"charge": "+1", "start": {"hydrogen_is": "a hydroxyl", "hydrogen": [{"nearest_O_Å": 1.008, "next_O_Å": 1.6, "between_those_O_Å": 2.56, "nearest_O's_metals": "Zn at 2.04 Å (4 O), In at 2.21 Å (6 O), In at 2.25 Å (6 O)", "Bader_charge_e": 0.61}]}, "search": "28 relaxations at neighbouring places, 52 NEBs and 54 saddles", "hops": [{"hop": "the proton moves to another O", "saddles_on_the_way": 1, "H_moves_Å": [1.72], "film's_change": {"furthest_move": "Zn by 0.98 Å", "move_over_0.5_Å": "3 Zn and 2 O", "bonds_broken": "2 In–O and 2 Zn–O", "bonds_made": "3 Zn–O"}, "saddle": {"its_unstable_mode_moves_most": "H", "hydrogen": [{"nearest_O_Å": 1.234, "next_O_Å": 1.24, "between_those_O_Å": 2.47, "nearest_O's_metals": "In at 2.12 Å (6 O), In at 2.18 Å (6 O), In at 2.25 Å (5 O)", "Bader_charge_e": 0.61}], "atoms_within_3.5_Å_of_the_moving_H_xyz": "H 0.00 0.00 0.00; O 0.05 1.19 0.31; O -0.02 -1.23 -0.16; Zn -1.15 -1.33 1.44; In 1.96 -1.46 0.64; In -1.90 1.73 -0.30; O 2.23 -0.14 -1.38; O -2.46 0.09 1.08; In 2.08 1.68 -0.32; O 2.37 0.49 1.50; O -2.28 0.48 -1.90; In -0.79 -2.50 -1.94; In 0.22 2.61 2.04; O -0.08 -1.51 3.11", "imaginary_wavenumber_cm⁻¹": 1049}, "end": {"hydrogen_is": "a hydroxyl", "hydrogen": [{"nearest_O_Å": 0.989, "next_O_Å": 1.83, "between_those_O_Å": 2.82, "nearest_O's_metals": "In at 2.15 Å (6 O), In at 2.20 Å (6 O), In at 2.28 Å (5 O)", "Bader_charge_e": 0.6}]}, "end_over_the_start_eV": {"r²SCAN": 0.37, "HSE06": 0.46, "DD-PBE0": 0.46, "HISS": 0.52, "HSE06, relaxed": 0.46}, "barrier_eV": {"r²SCAN": 0.57, "HSE06": 0.69, "DD-PBE0": 0.7, "HISS": 0.83, "HSE06, relaxed": 0.69}, "barrier's_range_across_methods": {"eV": 0.27, "percent_of_their_mean": 38}, "zero-point_change_eV": -0.13, "rates": {"100 °C": {"prefactor_THz": 210.0, "log10_of_the_rate_per_second": {"r²SCAN": 6.7, "HSE06": 5.0, "DD-PBE0": 4.9, "HISS": 3.1, "HSE06, relaxed": 5.0}, "range_in_decades": 3.6, "H's_rate_over_D's": 3.6}, "250 °C": {"prefactor_THz": 65.0, "log10_of_the_rate_per_second": {"r²SCAN": 8.4, "HSE06": 7.1, "DD-PBE0": 7.1, "HISS": 5.8, "HSE06, relaxed": 7.1}, "range_in_decades": 2.6, "H's_rate_over_D's": 2.6}, "400 °C": {"prefactor_THz": 36.0, "log10_of_the_rate_per_second": {"r²SCAN": 9.3, "HSE06": 8.4, "DD-PBE0": 8.4, "HISS": 7.3, "HSE06, relaxed": 8.4}, "range_in_decades": 2.0, "H's_rate_over_D's": 2.1}}}, {"hop": "the proton moves to another O", "saddles_on_the_way": 4, "H_moves_Å": [3.19], "film's_change": {"furthest_move": "Zn by 0.56 Å", "move_over_0.5_Å": "1 Zn and 1 In", "bonds_broken": "1 In–O and 1 Zn–O", "bonds_made": "2 Zn–O"}, "saddle": {"its_unstable_mode_moves_most": "H", "hydrogen": [{"nearest_O_Å": 1.202, "next_O_Å": 1.26, "between_those_O_Å": 2.46, "nearest_O's_metals": "Zn at 1.94 Å (4 O), In at 2.16 Å (5 O), In at 2.23 Å (6 O)", "Bader_charge_e": 0.61}], "atoms_within_3.5_Å_of_the_moving_H_xyz": "H 0.00 0.00 0.00; O -0.71 0.56 -0.79; O 0.72 -0.73 0.74; In 0.54 -2.20 -0.66; O 1.10 2.01 1.01; Zn 0.13 0.38 -2.52; In 0.64 0.52 2.51; In -0.63 2.69 -0.14; In -2.64 -0.40 -0.99; O -1.56 -2.26 -0.79; O 1.22 -1.34 -2.39; O -2.23 2.15 1.19; Zn 2.96 1.46 0.65; Zn 2.83 -1.54 1.31", "imaginary_wavenumber_cm⁻¹": 862}, "end": {"hydrogen_is": "a hydroxyl", "hydrogen": [{"nearest_O_Å": 0.973, "next_O_Å": 2.34, "between_those_O_Å": 2.95, "nearest_O's_metals": "Zn at 2.10 Å (5 O), In at 2.20 Å (5 O), In at 2.32 Å (6 O)", "Bader_charge_e": 0.56}]}, "end_over_the_start_eV": {"r²SCAN": 0.36, "HSE06": 0.41, "DD-PBE0": 0.4, "HISS": 0.41, "HSE06, relaxed": 0.4}, "barrier_eV": {"r²SCAN": 0.6, "HSE06": 0.6, "DD-PBE0": 0.6, "HISS": 0.57, "HSE06, relaxed": 0.6}, "barrier's_range_across_methods": {"eV": 0.03, "percent_of_their_mean": 5}, "zero-point_change_eV": -0.09, "other_saddles_that_slow_it": [{"over_r²SCAN's_highest_eV": {"r²SCAN": -0.05, "HSE06": 0.0, "DD-PBE0": 0.0, "HISS": 0.07}, "imaginary_wavenumber_cm⁻¹": 271, "zero-point_change_eV": -0.03, "prefactor_THz": {"100 °C": 150.0, "250 °C": 160.0, "400 °C": 170.0}}, {"over_r²SCAN's_highest_eV": {"r²SCAN": -0.14, "HSE06": -0.15, "DD-PBE0": -0.16, "HISS": -0.17}, "imaginary_wavenumber_cm⁻¹": 55, "zero-point_change_eV": 0.01, "prefactor_THz": {"100 °C": 17.0, "250 °C": 18.0, "400 °C": 19.0}}], "rates": {"100 °C": {"prefactor_THz": 240.0, "log10_of_the_rate_per_second": {"r²SCAN": 6.2, "HSE06": 5.9, "DD-PBE0": 5.9, "HISS": 5.5, "HSE06, relaxed": 5.8}, "range_in_decades": 0.7, "H's_rate_over_D's": 2.9}, "250 °C": {"prefactor_THz": 93.0, "log10_of_the_rate_per_second": {"r²SCAN": 8.1, "HSE06": 8.0, "DD-PBE0": 8.0, "HISS": 7.9, "HSE06, relaxed": 7.9}, "range_in_decades": 0.2, "H's_rate_over_D's": 2.1}, "400 °C": {"prefactor_THz": 57.0, "log10_of_the_rate_per_second": {"r²SCAN": 9.2, "HSE06": 9.1, "DD-PBE0": 9.1, "HISS": 9.1, "HSE06, relaxed": 9.0}, "range_in_decades": 0.1, "H's_rate_over_D's": 1.8}}, "notes": ["Its rates, and H's over D's (in r²SCAN), count the other saddles given too, while the barrier and the prefactor beside them are those of r²SCAN's highest alone. A height over it is from single points at both saddles, as the search left them, with spin tested only at a narrow gap. Relaxed HSE06 takes HSE06's."]}, {"hop": "the proton moves to another O", "saddles_on_the_way": 1, "H_moves_Å": [2.24], "film's_change": {"furthest_move": "O by 0.47 Å", "bonds_broken": "1 In–O", "bonds_made": "1 Zn–O"}, "saddle": {"its_unstable_mode_moves_most": "H", "hydrogen": [{"nearest_O_Å": 1.209, "next_O_Å": 1.3, "between_those_O_Å": 2.49, "nearest_O's_metals": "In at 2.16 Å (5 O), In at 2.17 Å (5 O), In at 2.17 Å (6 O)", "Bader_charge_e": 0.6}], "atoms_within_3.5_Å_of_the_moving_H_xyz": "H 0.00 0.00 0.00; O -0.83 0.69 -0.54; O 0.70 -0.89 0.64; Zn 0.13 -0.12 2.39; In 0.21 -2.25 -1.00; O 0.60 -0.64 -2.44; In -0.92 2.32 0.89; O 0.88 1.74 1.87; In -2.70 -0.27 -0.02; O -1.68 0.58 2.07; O -1.89 -2.18 0.00; In -0.46 1.23 -2.60; O 3.09 0.37 -0.19; In 2.56 -0.04 -2.08; In 2.75 -1.01 1.58", "imaginary_wavenumber_cm⁻¹": 1067}, "end": {"hydrogen_is": "a hydroxyl", "hydrogen": [{"nearest_O_Å": 0.972, "next_O_Å": 2.17, "between_those_O_Å": 2.68, "nearest_O's_metals": "In at 2.18 Å (5 O), In at 2.20 Å (5 O), In at 2.21 Å (6 O)", "Bader_charge_e": 0.57}]}, "end_over_the_start_eV": {"r²SCAN": 0.36, "HSE06": 0.44, "DD-PBE0": 0.44, "HISS": 0.53, "HSE06, relaxed": 0.45}, "barrier_eV": {"r²SCAN": 0.6, "HSE06": 0.78, "DD-PBE0": 0.78, "HISS": 1.06, "HSE06, relaxed": 0.78}, "barrier's_range_across_methods": {"eV": 0.46, "percent_of_their_mean": 57}, "zero-point_change_eV": -0.19, "rates": {"100 °C": {"prefactor_THz": 9500.0, "log10_of_the_rate_per_second": {"r²SCAN": 7.9, "HSE06": 5.4, "DD-PBE0": 5.4, "HISS": 1.7, "HSE06, relaxed": 5.4}, "range_in_decades": 6.2, "H's_rate_over_D's": 3.4}, "250 °C": {"prefactor_THz": 2400.0, "log10_of_the_rate_per_second": {"r²SCAN": 9.6, "HSE06": 7.9, "DD-PBE0": 7.8, "HISS": 5.2, "HSE06, relaxed": 7.9}, "range_in_decades": 4.4, "H's_rate_over_D's": 2.5}, "400 °C": {"prefactor_THz": 1300.0, "log10_of_the_rate_per_second": {"r²SCAN": 10.6, "HSE06": 9.2, "DD-PBE0": 9.2, "HISS": 7.2, "HSE06, relaxed": 9.2}, "range_in_decades": 3.4, "H's_rate_over_D's": 2.1}}, "notes": ["Its prefactor is unusually large, as the modes are much softer at the saddle. The harmonic rate may be too high."]}], "notes": ["It also shifts to and from a neighbouring place, over less than 0.2 eV and with too low a barrier back to count as a hop."]}, {"charge": "−1", "start": {"hydrogen_is": "H on metal", "hydrogen": [{"nearest_O_Å": 2.358, "its_metals": "Zn at 1.64 Å (3 O), In at 2.09 Å (5 O), In at 2.31 Å (4 O)", "Bader_charge_e": -0.44}]}, "search": "64 relaxations at neighbouring places, 23 NEBs and 28 saddles", "ionising": "It can give electrons to the conduction band, as it becomes a hydroxyl. In r²SCAN the lowest such way found has its top 0.91 eV over the start. That is only an upper bound, and has no rate, since the band lies well over its true edge at this k-point.", "hops": [{"hop": "H moves among the metals", "saddles_on_the_way": 2, "H_moves_Å": [2.74], "film's_change": {"furthest_move": "In by 1.34 Å", "move_over_0.5_Å": "1 In, 5 O and 1 Zn", "bonds_broken": "1 In–O and 3 Zn–O", "bonds_made": "2 In–O and 3 Zn–O"}, "saddle": {"its_unstable_mode_moves_most": "H", "hydrogen": [{"nearest_O_Å": 2.295, "its_metals": "In at 1.85 Å (4 O), Zn at 2.03 Å (4 O)", "Bader_charge_e": -0.41}], "atoms_within_3.5_Å_of_the_moving_H_xyz": "H 0.00 0.00 0.00; In -0.89 0.93 1.33; Zn 1.69 0.45 -1.04; O 1.85 -1.34 -0.21; O -2.08 1.01 -0.56; Zn -2.00 -0.92 -1.00; O 0.53 -0.26 2.56; O 0.93 2.18 -1.33; O -1.02 -0.39 -2.76; In -0.78 1.69 -2.33; In 1.54 -1.96 1.86; O -1.80 -2.78 -0.58; O -0.17 2.84 1.83; Zn 0.95 3.31 0.20; O -2.28 0.01 2.59", "imaginary_wavenumber_cm⁻¹": 167}, "end": {"hydrogen_is": "H on metal", "hydrogen": [{"nearest_O_Å": 2.534, "its_metals": "Zn at 1.63 Å (4 O), In at 1.99 Å (4 O)", "Bader_charge_e": -0.43}]}, "end_over_the_start_eV": {"r²SCAN": -0.11, "HSE06": -0.16, "DD-PBE0": -0.15, "HISS": -0.29, "HSE06, relaxed": -0.16}, "barrier_eV": {"r²SCAN": 0.34, "HSE06": 0.32, "DD-PBE0": 0.32, "HISS": 0.25, "HSE06, relaxed": 0.33}, "barrier's_range_across_methods": {"eV": 0.1, "percent_of_their_mean": 31}, "zero-point_change_eV": 0.0, "other_saddles_that_slow_it": [{"over_r²SCAN's_highest_eV": {"r²SCAN": -0.02, "HSE06": 0.02, "DD-PBE0": 0.02, "HISS": 0.14}, "imaginary_wavenumber_cm⁻¹": 52, "zero-point_change_eV": -0.02, "prefactor_THz": {"100 °C": 2.3, "250 °C": 2.0, "400 °C": 1.9}}], "rates": {"100 °C": {"prefactor_THz": 1.8, "log10_of_the_rate_per_second": {"r²SCAN": 7.4, "HSE06": 7.6, "DD-PBE0": 7.5, "HISS": 7.1, "HSE06, relaxed": 7.4}, "range_in_decades": 0.5, "H's_rate_over_D's": 1.2}, "250 °C": {"prefactor_THz": 1.8, "log10_of_the_rate_per_second": {"r²SCAN": 8.7, "HSE06": 8.8, "DD-PBE0": 8.8, "HISS": 8.5, "HSE06, relaxed": 8.7}, "range_in_decades": 0.3, "H's_rate_over_D's": 1.1}, "400 °C": {"prefactor_THz": 1.8, "log10_of_the_rate_per_second": {"r²SCAN": 9.4, "HSE06": 9.5, "DD-PBE0": 9.5, "HISS": 9.3, "HSE06, relaxed": 9.4}, "range_in_decades": 0.2, "H's_rate_over_D's": 1.1}}, "notes": ["Its rates, and H's over D's (in r²SCAN), count the other saddle given too, while the barrier and the prefactor beside them are those of r²SCAN's highest alone. A height over it is from single points at both saddles, as the search left them, with spin tested only at a narrow gap. Relaxed HSE06 takes HSE06's."]}]}], "note_on_the_runs": "A run of rough relaxations has up to four, with the time of all and the steps of the longest.", "run_times": ["rough r²SCAN relaxations of a search, in our DFT code, 26 runs (163 atoms): 128 to 615 s each on 8 vCPUs (AMD EPYC).", "rough r²SCAN bands, with their saddles and descents, in our DFT code, 75 runs (163 atoms): 109 to 2,387 s each on 8 vCPUs (AMD EPYC).", "r²SCAN saddle search and single point, in our DFT code, 5 runs (163 atoms): 226 to 798 s each on 8 vCPUs (AMD EPYC).", "single points in HSE06, DD-PBE0, HISS, with the search for lower states, in our DFT code, 8 runs (163 atoms): 37 to 58 s each on one H200.", "HSE06 saddle search and single point, in our DFT code, 4 runs (163 atoms): 27 to 37 s each on one H200.", "r²SCAN relaxation and single point, in our DFT code, 4 runs (163 atoms): 212 to 540 s each on 8 vCPUs (AMD EPYC).", "HSE06 relaxation and single point, in our DFT code, 4 runs (163 atoms): 20 to 28 s each on one H200.", "the whole cell's rough r²SCAN force constants, by finite differences, in our DFT code, 6 runs (163 atoms): 150 to 232 s each on one H200.", "the whole cell's rough r²SCAN force constants, by finite differences, in our DFT code, 3 runs (163 atoms): 189 to 220 s each on one H100.", "single points in r²SCAN, HSE06, DD-PBE0, HISS, with the search for lower states, in our DFT code, 5 runs (163 atoms): 41 to 56 s each on one H100."]}